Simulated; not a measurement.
{"property": "binding energies and charge levels of a defect pair", "host": "4H-SiC", "formula": "SiC", "space_group": "P6_3mc", "defect": "Cl on a site of C next to P on a site of C", "symbol": "Cl_C–P_C", "method": "The defects' values and the gaps are calculated by DFT, and not measured. The main ones are the hybrid HSE06's, with r²SCAN's beside them where those were obtained. The program is the DFT code, a plane-wave PAW code, at 420 eV, with one mean-value k-point in each supercell. In every functional the cell is held at r²SCAN's lattice, and the host's sites and the distances between them are r²SCAN's. At each charge r²SCAN relaxed many starts in the small cell (sites, bonds made or broken, spins and random moves), and the best of those in the main cell. HSE06 then relaxed the best few at the charges that might be stable, with further starts where a carrier might settle on one atom. In the main cell the lowest states' energies add r²SCAN's change from that k-point to a 2×2×2 mesh. Charged cells have Kumagai and Oba's correction (Phys. Rev. B 89, 195205), by our own code, with the static permittivity. Band edges are the perfect crystal's in the same functional, a hybrid's from a coarse mesh plus r²SCAN's change to a fine one, and they aren't shifted to the measured gap. As a check of the size, r²SCAN's lowest structures were relaxed again in the large cell. There is no spin–orbit coupling, dispersion term or vibrational energy. Each run's spin is collinear and fixed. Open shells with no net spin were tried only on dangling bonds in a covalent crystal, or where some moments had turned over by themselves. Holes on separate anions were mostly tried only with parallel spins, so their net spin is undecided.", "known_error": "Against 60 measured levels of pairs, most of them in Si and none a deep one in an oxide, this method's HSE06 missed by 0.09 eV on average and by at most 0.42, so close levels or spins may be in the wrong order, and 14 of the 60 came out metastable or at or beyond a band's edge. Against 18 measured binding energies HSE06 missed by 0.21 eV on average and by at most 0.74, nearly always binding too strongly. Other functionals' values weren't checked against measurements. Levels in wide-gap oxides and nitrides are probably less sure, since they move with the share of exact exchange. The large cell moved about 95% of r²SCAN's levels and bindings by 0.09 eV or less, though it tends to move a layered host's further. Searching 61 defects again, with three times the random moves, found a lower state in HSE06 for 5 of them, by 0.2 to 0.5 eV, and at 7 of 183 stable charges.", "definitions": "The two parts are nearest neighbours of their kinds of site, and an interstitial lies beside its partner or on an atom beside it. A binding energy is the separate parts' energy less the pair's, so it's positive where they attract. At a fixed charge the parts share it in the cheapest way that their counted states allow, which may leave a hole (h⁺) or an electron (e⁻) to the crystal. At a given Fermi level each has its own stable charge, and electrons come and go at that level. A neutral defect is the lowest of its neutral state and its charged ones with their carriers given to the crystal, at the band's edge or self-trapped. Each charge has the lowest sites, shape and spin that were found for it, so a level may join states on unlike sites. Levels are thermodynamic. Stable charges, structures and unlabelled values are HSE06's. A level at or just beyond an edge is of a localised state, and may lie inside the real gap, above all where HSE06's is too narrow. Another functional's values are for the same charges, from its own valence band, and may lie outside its own gap. They're left out where no such state was obtained in it, or its lowest isn't counted. A state isn't counted if a carrier has over 30% of its weight spread on the far half of the atoms, so shallow, hydrogen-like levels are missing, and such a donor or acceptor shows as charged across the gap. Nor is one in which the host breaks down at an extreme charge, by joining its anions with more holes than the parts bring or by further atoms leaving their sites, though most that have a milder charge's shape do count, as do most pairs with v_O at +2. Such states weren't searched in full. A state's energy is its cell's less the perfect cell's, with its electrons exchanged at the valence band's top and no reservoir for its atoms. Its nearest atoms are in Å from its middle. An atom's moment is the spin in its share of the cell, which can be a neighbour's dangling bond's. A small v is a vacancy.", "notes_with_values_in_HSE06_unless_they_name_another_method": ["Some of these results are doubtful; see the notes after them."], "band_gap_eV": {"HSE06": 3.14, "r2SCAN": 2.6}, "binding_energies": {"at_fixed_charge": [{"reaction": "Cl_C(+3) + P_C(+1) → Cl_C–P_C(+4)", "binding_eV": {"HSE06": -1.31, "r2SCAN": -1.29, "r2SCAN_in_the_large_cell": -1.25}}, {"reaction": "Cl_C(+2) + P_C(+1) → Cl_C–P_C(+3)", "binding_eV": {"HSE06": -0.8, "r2SCAN": -0.82, "r2SCAN_in_the_large_cell": -0.74}}, {"reaction": "Cl_C(+1) + P_C(+1) → Cl_C–P_C(+2)", "binding_eV": {"HSE06": -0.31, "r2SCAN": -0.34, "r2SCAN_in_the_large_cell": -0.29}}, {"reaction": "Cl_C(0) + P_C(+1) → Cl_C–P_C(+1)", "binding_eV": {"HSE06": -0.17, "r2SCAN": -0.19, "r2SCAN_in_the_large_cell": -0.13}}, {"reaction": "Cl_C(-1) + P_C(+1) → Cl_C–P_C(0)", "binding_eV": {"HSE06": 0.14, "r2SCAN": 0.13, "r2SCAN_in_the_large_cell": 0.19}}, {"reaction": "Cl_C(-1) + P_C(+1) + e⁻ → Cl_C–P_C(-1)", "binding_eV": {"HSE06": 0.19}}], "by_fermi_level_in_HSE06": [{"fermi_level": "the valence band's top", "reaction": "Cl_C(+3) + P_C(+1) → Cl_C–P_C(+4)", "binding_eV": {"HSE06": -1.31}}, {"fermi_level": "mid-gap", "reaction": "Cl_C(+3) + P_C(+1) + e⁻ → Cl_C–P_C(+3)", "binding_eV": {"HSE06": -1.06}}, {"fermi_level": "the conduction band's bottom", "reaction": "Cl_C(-1) + P_C(+1) + e⁻ → Cl_C–P_C(-1)", "binding_eV": {"HSE06": 0.19}}], "between_neutral_defects_in_HSE06": {"binding_eV": {"HSE06": 0.48}, "with_their_carriers_in_the_crystal": ["P_C(+1)"]}}, "stable_charges_in_HSE06": [4, 3, 2, 1, 0, -1], "charge_transition_levels": [{"transition": "(+4/+3)", "above_valence_band_eV": {"HSE06": 1.32, "r2SCAN": 0.85, "r2SCAN_in_the_large_cell": 0.82}, "below_conduction_band_in_HSE06_eV": 1.82}, {"transition": "(+3/+2)", "above_valence_band_eV": {"HSE06": 1.7, "r2SCAN": 1.29, "r2SCAN_in_the_large_cell": 1.32}, "below_conduction_band_in_HSE06_eV": 1.44}, {"transition": "(+2/+1)", "above_valence_band_eV": {"HSE06": 2.38, "r2SCAN": 1.88, "r2SCAN_in_the_large_cell": 1.85}, "below_conduction_band_in_HSE06_eV": 0.76}, {"transition": "(+1/0)", "above_valence_band_eV": {"HSE06": 2.49, "r2SCAN": 2.09, "r2SCAN_in_the_large_cell": 2.09}, "below_conduction_band_in_HSE06_eV": 0.65}, {"transition": "(0/-1)", "above_valence_band_eV": {"HSE06": 3.1, "r2SCAN": 2.61, "r2SCAN_in_the_large_cell": 2.59}, "below_conduction_band_in_HSE06_eV": 0.04}], "levels_at_or_just_beyond_an_edge_in_HSE06": [{"transition": "(-1/-2)", "above_valence_band_eV": {"HSE06": 3.23, "r2SCAN": 2.82, "r2SCAN_in_the_large_cell": 2.83}, "below_conduction_band_in_HSE06_eV": -0.09}], "parts_alone": {"Cl_C": {"stable_charges_in_HSE06": [3, 2, 1, 0, -1], "charge_transition_levels": [{"transition": "(+3/+2)", "above_valence_band_eV": {"HSE06": 1.83, "r2SCAN": 1.32, "r2SCAN_in_the_large_cell": 1.33}, "below_conduction_band_in_HSE06_eV": 1.31}, {"transition": "(+2/+1)", "above_valence_band_eV": {"HSE06": 2.19, "r2SCAN": 1.77, "r2SCAN_in_the_large_cell": 1.77}, "below_conduction_band_in_HSE06_eV": 0.95}, {"transition": "(+1/0)", "above_valence_band_eV": {"HSE06": 2.52, "r2SCAN": 2.04, "r2SCAN_in_the_large_cell": 2.02}, "below_conduction_band_in_HSE06_eV": 0.62}, {"transition": "(0/-1)", "above_valence_band_eV": {"HSE06": 2.81, "r2SCAN": 2.4, "r2SCAN_in_the_large_cell": 2.4}, "below_conduction_band_in_HSE06_eV": 0.33}]}, "P_C": {"stable_charges_in_HSE06": [1], "charge_transition_levels": []}}, "states": [{"method": "HSE06, with r²SCAN's change to the finer mesh in its energy", "charge": 4, "stable_for_fermi_levels_eV": [0.0, 1.32], "net_spin_μB": 0, "structure": "One Cl lies on a 4-fold site of C, with 4 Si at 2.24 to 2.42 Å. One P lies on a 4-fold site of C, with 4 Si at 2.12 to 2.17 Å. Those two atoms are 3.13 Å apart.", "energy_eV": {"HSE06": -1332.549}, "of_which_Kumagai_Oba_correction_eV": 3.095, "nearest_atoms": ["Cl -0.80 -1.34 0.00", "P 0.80 1.34 0.00", "Si -1.00 0.70 0.91", "Si 2.52 0.33 0.80", "Si 0.75 1.36 -2.16", "Si 0.76 3.37 0.77", "Si -2.65 -2.40 0.81", "Si 1.08 -2.39 0.83", "Si -0.79 -1.33 -2.42"], "next_state_found": {"method": "HSE06, with r²SCAN's change to the finer mesh in its energy", "higher_by_eV": {"HSE06": 0.03}, "net_spin_μB": 0, "structure": "One Cl lies on a 4-fold site of C, with 4 Si at 2.24 to 2.39 Å. One P lies on a 4-fold site of C, with 4 Si at 2.13 to 2.16 Å. Those two atoms are 3.18 Å apart."}}, {"method": "HSE06, with r²SCAN's change to the finer mesh in its energy", "charge": 3, "stable_for_fermi_levels_eV": [1.32, 1.7], "net_spin_μB": 1, "structure": "One Cl lies on a 4-fold site of C, with 4 Si at 2.25 to 2.53 Å. One P lies on a 4-fold site of C, with 4 Si at 2.10 to 2.15 Å. Those two atoms are 3.16 Å apart. Of the host's other atoms, these have drawn together: Si–Si from 3.08 to 2.58 Å. Its largest moments, in μB, are 0.36 on Si.", "energy_eV": {"HSE06": -1331.231}, "of_which_Kumagai_Oba_correction_eV": 1.877, "nearest_atoms": ["Cl 0.00 -0.89 -1.30", "P 0.00 0.89 1.30", "Si 0.00 1.56 -0.68", "Si 0.00 -1.14 1.99", "Si -1.75 1.92 2.00", "Si 1.76 1.92 2.00", "Si 1.83 -1.94 -0.51", "Si -1.83 -1.94 -0.51", "Si 0.00 -0.87 -3.61"], "next_state_found": {"method": "HSE06, with r²SCAN's change to the finer mesh in its energy", "higher_by_eV": {"HSE06": 0.05}, "net_spin_μB": 1, "structure": "One Cl lies on a 4-fold site of C, with 4 Si at 2.25 to 2.55 Å. One P lies on a 4-fold site of C, with 4 Si at 2.10 to 2.16 Å. Those two atoms are 3.11 Å apart. Of the host's other atoms, these have drawn together: Si–Si from 3.08 to 2.56 Å. Its largest moments, in μB, are 0.37 on Si."}}, {"method": "HSE06, with r²SCAN's change to the finer mesh in its energy", "charge": 2, "stable_for_fermi_levels_eV": [1.7, 2.38], "net_spin_μB": 0, "structure": "One Cl lies on a 4-fold site of C, with 4 Si at 2.24 to 2.66 Å. One P lies on a 4-fold site of C, with 4 Si at 2.08 to 2.15 Å. Those two atoms are 3.12 Å apart. Of the host's other atoms, these have drawn together: Si–Si from 3.08 to 2.43 Å and Si–Si from 3.08 to 2.44 Å.", "energy_eV": {"HSE06": -1329.528}, "of_which_Kumagai_Oba_correction_eV": 0.922, "nearest_atoms": ["Cl 0.00 -0.88 -1.29", "P 0.00 0.88 1.29", "Si 0.00 1.70 -0.63", "Si 0.00 -1.14 2.00", "Si -1.74 1.91 2.01", "Si 1.74 1.92 2.00", "Si -1.82 -1.94 -0.51", "Si 1.82 -1.94 -0.50", "Si 0.00 -0.87 -3.57"], "next_state_found": {"method": "HSE06, with r²SCAN's change to the finer mesh in its energy", "higher_by_eV": {"HSE06": 0.15}, "net_spin_μB": 0, "structure": "One Cl lies on a 4-fold site of C, with 4 Si at 2.25 to 2.69 Å. One P lies on a 4-fold site of C, with 4 Si at 2.10 to 2.15 Å. Those two atoms are 3.05 Å apart. Of the host's other atoms, these have drawn together: Si–Si from 3.08 to 2.41 Å and Si–Si from 3.08 to 2.42 Å."}}, {"method": "HSE06, with r²SCAN's change to the finer mesh in its energy", "charge": 1, "stable_for_fermi_levels_eV": [2.38, 2.49], "net_spin_μB": 1, "structure": "One Cl lies on a 4-fold site of C, with 4 Si at 2.19 to 2.68 Å. One P lies on a 4-fold site of C, with 4 Si at 2.10 to 2.15 Å. Those two atoms are 3.07 Å apart. Of the host's other atoms, these have drawn together: Si–Si from 3.08 to 2.42 Å and Si–Si from 3.08 to 2.43 Å. Its largest moments, in μB, are 0.32 on Si.", "energy_eV": {"HSE06": -1327.151}, "of_which_Kumagai_Oba_correction_eV": 0.332, "nearest_atoms": ["Cl 0.80 -1.31 0.02", "P -0.80 1.31 -0.02", "Si 1.01 1.16 1.04", "Si -2.52 0.35 0.75", "Si -0.75 1.37 -2.16", "Si -0.70 3.32 0.75", "Si 2.59 -2.33 0.77", "Si -1.01 -2.35 0.76", "Si 0.79 -1.30 -2.49"], "next_state_found": {"method": "HSE06, with r²SCAN's change to the finer mesh in its energy", "higher_by_eV": {"HSE06": 0.03}, "net_spin_μB": 1, "structure": "One Cl lies on a 4-fold site of C, with 4 Si at 2.19 to 2.70 Å. One P lies on a 4-fold site of C, with 4 Si at 2.10 to 2.15 Å. Those two atoms are 3.12 Å apart. Of the host's other atoms, these have drawn together: Si–Si from 3.08 to 2.43 Å and Si–Si from 3.08 to 2.42 Å. Its largest moments, in μB, are 0.32 on Si."}}, {"method": "HSE06, with r²SCAN's change to the finer mesh in its energy", "charge": 0, "stable_for_fermi_levels_eV": [2.49, 3.1], "net_spin_μB": 0, "structure": "One Cl lies on a 4-fold site of C, with 4 Si at 2.18 to 2.70 Å. One P lies on a 4-fold site of C, with 4 Si at 2.10 to 2.16 Å. Those two atoms are 3.12 Å apart. Of the host's other atoms, these have drawn together: Si–Si from 3.08 to 2.50 Å, Si–Si from 3.08 to 2.47 Å, Si–Si from 3.08 to 2.51 Å, Si–Si from 3.08 to 2.42 Å and Si–Si from 3.08 to 2.43 Å.", "energy_eV": {"HSE06": -1324.661}, "of_which_Kumagai_Oba_correction_eV": 0, "nearest_atoms": ["Cl 0.81 0.46 1.25", "P -0.81 -0.46 -1.25", "Si 1.00 0.58 -1.44", "Si -2.52 0.59 -0.57", "Si -0.75 -2.48 -0.57", "Si -0.71 -0.40 -3.40", "Si 0.80 2.52 1.96", "Si 2.59 -0.56 1.96", "Si -1.36 -0.78 2.12"], "next_state_found": {"method": "HSE06, with r²SCAN's change to the finer mesh in its energy", "higher_by_eV": {"HSE06": 0.05}, "net_spin_μB": 0, "structure": "One Cl lies on a 4-fold site of C, with 4 Si at 2.17 to 2.68 Å. One P lies on a 4-fold site of C, with 4 Si at 2.10 to 2.15 Å. Those two atoms are 3.07 Å apart. Of the host's other atoms, these have drawn together: Si–Si from 3.08 to 2.42 Å, Si–Si from 3.08 to 2.47 Å, Si–Si from 3.08 to 2.47 Å, Si–Si from 3.08 to 2.51 Å and Si–Si from 3.08 to 2.43 Å."}}, {"method": "HSE06, with r²SCAN's change to the finer mesh in its energy", "charge": -1, "stable_for_fermi_levels_eV": [3.1, 3.14], "net_spin_μB": 1, "structure": "One Cl lies on a 4-fold site of C, with 4 Si at 2.12 to 2.67 Å. One P lies on a 4-fold site of C, with 4 Si at 2.10 to 2.16 Å. Those two atoms are 3.13 Å apart. Of the host's other atoms, these have drawn together: Si–Si from 3.08 to 2.51 Å, Si–Si from 3.08 to 2.47 Å, Si–Si from 3.08 to 2.50 Å, Si–Si from 3.08 to 2.43 Å and Si–Si from 3.08 to 2.44 Å. Its largest moments, in μB, are 0.29 on Si.", "energy_eV": {"HSE06": -1321.562}, "of_which_Kumagai_Oba_correction_eV": -0.034, "nearest_atoms": ["Cl 0.82 0.47 1.25", "P -0.82 -0.47 -1.25", "Si 1.00 0.58 -1.41", "Si 2.54 -0.55 1.94", "Si -2.53 0.58 -0.57", "Si -0.76 -2.48 -0.57", "Si -0.72 -0.41 -3.41", "Si 0.79 2.74 2.04", "Si -1.36 -0.78 2.11"], "next_state_found": {"method": "HSE06, with r²SCAN's change to the finer mesh in its energy", "higher_by_eV": {"HSE06": 0.02}, "net_spin_μB": 1, "structure": "One Cl lies on a 4-fold site of C, with 4 Si at 2.12 to 2.66 Å. One P lies on a 4-fold site of C, with 4 Si at 2.10 to 2.15 Å. Those two atoms are 3.08 Å apart. Of the host's other atoms, these have drawn together: Si–Si from 3.08 to 2.43 Å, Si–Si from 3.08 to 2.48 Å, Si–Si from 3.08 to 2.48 Å, Si–Si from 3.08 to 2.53 Å and Si–Si from 3.08 to 2.43 Å. Its largest moments, in μB, are 0.29 on Si."}}, {"method": "HSE06, with r²SCAN's change to the finer mesh in its energy", "charge": -2, "stable_for_fermi_levels_eV": null, "net_spin_μB": 0, "structure": "One Cl lies on a 4-fold site of C, with 4 Si at 2.09 to 2.65 Å. One P lies on a 4-fold site of C, with 4 Si at 2.10 to 2.15 Å. Those two atoms are 3.12 Å apart. Of the host's other atoms, these have drawn together: Si–Si from 3.08 to 2.51 Å, Si–Si from 3.08 to 2.47 Å, Si–Si from 3.08 to 2.50 Å, Si–Si from 3.08 to 2.44 Å and Si–Si from 3.08 to 2.45 Å, and 3 more pairs.", "energy_eV": {"HSE06": -1318.33}, "of_which_Kumagai_Oba_correction_eV": 0.186}, {"method": "HSE06, with r²SCAN's change to the finer mesh in its energy", "charge": -3, "stable_for_fermi_levels_eV": null, "net_spin_μB": 1, "structure": "One Cl lies on a 4-fold site of C, with 4 Si at 2.23 to 2.64 Å. One P lies on a 4-fold site of C, with 4 Si at 2.10 to 2.14 Å. Those two atoms are 3.10 Å apart. Of the host's other atoms, these have drawn together: Si–Si from 3.08 to 2.49 Å, Si–Si from 3.08 to 2.50 Å, Si–Si from 3.08 to 2.50 Å, Si–Si from 3.08 to 2.50 Å and Si–Si from 3.08 to 2.52 Å, and 4 more pairs. Its largest moments, in μB, are 0.24 on Si.", "energy_eV": {"HSE06": -1314.216}, "of_which_Kumagai_Oba_correction_eV": 0.627}], "search": {"charges_tried": [-4, -3, -2, -1, 0, 1, 2, 3, 4, 5, 6], "r2SCAN_relaxations_in_the_small_cell": 621, "r2SCAN_relaxations_in_the_main_cell": 73, "HSE06_relaxations": 43}, "host_crystal": {"lattice": "relaxed in r²SCAN", "primitive_cell_Å": ["3.0775 0.0000 0.0000", "-1.5388 2.6652 0.0000", "0.0000 0.0000 10.0765"], "atoms_Å": ["Si 0.0000 0.0000 10.0762", "Si 0.0000 0.0000 5.0380", "Si 0.0000 1.7768 2.5194", "Si 1.5388 0.8884 7.5577", "C 0.0000 0.0000 1.8885", "C 0.0000 0.0000 6.9268", "C 0.0000 1.7768 4.4143", "C 1.5388 0.8884 9.4526"], "static_permittivity_in_r2SCAN_xx_yy_zz": [9.7, 9.7, 10.4], "supercells": {"small": {"atoms": 96, "nearest_image_Å": 10.7}, "main": {"atoms": 160, "nearest_image_Å": 12.3, "matrix": [[0, 4, 0], [2, -1, -1], [-5, -2, 0]], "k_point": [0.188, 0.145, 0.25]}, "large": {"atoms": 320, "nearest_image_Å": 15.9}}}, "notes_on_the_results": {"notes_with_values_in_HSE06_unless_they_name_another_method": ["Cl_C–P_C(+4) has a charge correction of 3.1 eV, so its energy is less sure.", "Cl_C(+1) has another spin within 0.1 eV, so its spin is undecided."]}, "run_times": ["search of many r²SCAN relaxations, four at a time, in the small cell, 16 runs (96 atoms): 599 to 1,284 s each on 16 vCPUs (AMD EPYC).", "r²SCAN relaxation, in the main cell, 74 runs: 28 to 123 s each on 8 vCPUs (AMD EPYC, Intel Xeon).", "HSE06 band edges, in the primitive cell (8 atoms): 8 s on 32 vCPUs (AMD EPYC).", "r²SCAN band edges, in the primitive cell, 2 runs (8 atoms): 6 to 10 s each on 32 vCPUs (AMD EPYC).", "HSE06 relaxation, in the main cell, 44 runs: 5 to 11 s each on one H100.", "r²SCAN single point, in the main cell on 2×2×2 k-points, 48 runs: 33 to 93 s each on 16 vCPUs (AMD EPYC, Intel Xeon).", "r²SCAN single point, in the main cell, 22 runs: 18 to 49 s each on 8 vCPUs (AMD EPYC).", "r²SCAN relaxation, in the large cell: 31 s on 32 vCPUs (AMD EPYC).", "r²SCAN relaxation, in the large cell, 7 runs: 5 to 8 s each on one H100."]}